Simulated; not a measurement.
{"formula": "La2BeSiN", "space_group": "P2_1/m", "property": "optical response and colour of a metal", "method": {"name": "r²SCAN", "program": "dft", "known_error": "In our tests on 21 metals, its reflectance near 633 nm missed the measured one by 4 percentage points in the median, but by 19 to 28 in copper, TiN and AuAl₂, and in an earlier test by 38 in VN."}, "notes": ["The spectrum is that of independent particles, without local fields or spin–orbit coupling. The free electrons' damping isn't calculated, but taken as 0.1 eV. The transitions between bands are smeared by 0.1 eV, and their lifetimes, which would smooth peaks and dips, are left out.", "A reflectance is a flat surface's at normal incidence, and the colour is that of its mirror reflection in daylight. They and ε are means over polarisations. The film is free-standing and has that mean ε, and the sunlight is AM1.5G. The sphere is far smaller than the wavelength, and a value for a range is a mean over photon energy. The dip is the lowest clear local minimum from 390 to 750 nm, and its place is only rough.", "r²SCAN misplaces the f levels of La, so the transitions from or to them are unreliable.", "The lowest plasmon is taken as the first energy at which ε₁ rises through zero with an ε₂ under 2, or under 5 if that zero is sharp. The strongest peak of energy loss can lie far higher. Over 8 eV ε₁ often grazes zero, so the plasmon can be many eV wide, and another zero could have counted. Its energy hasn't been tested against measurement."], "structure": {"cell": {"a": 6.503, "b": 3.93, "c": 8.4, "beta": 108.6}, "sites": [["La", "2e", 0.2089, 0.25, 0.3926], ["La", "2e", 0.2139, 0.25, 0.9603], ["Be", "2e", 0.555, 0.25, 0.758], ["Si", "2e", 0.6498, 0.25, 0.2928], ["N", "2e", 0.8181, 0.25, 0.8297]], "relaxed_in": "r²SCAN", "starting_structure": "a calculated one from the Alexandria database"}, "values": {"unscreened_plasma_energy_of_free_electrons_eV": 2.3, "least_unscreened_plasma_energy_over_polarisations_eV": 1.36, "polarisation_of_plasmon_and_onset": "in the direction in which the crystal conducts best", "lowest_plasmon_eV": 12.84, "interband_onset_eV": null, "reflectance_percent": {"450 nm": 32, "550 nm": 38, "633 nm": 39, "650 nm": 39}, "permittivity_at_633_nm": {"ε1": 4.9, "ε2": 11}, "dip_in_reflectance": {"wavelength_nm": 400, "reflectance_percent": 31}, "interband_ε2": {"0.5 eV": 16, "0.75 eV": 15, "1 eV": 18, "1.25 eV": 18, "1.5 eV": 12, "2 eV": 11, "3 eV": 7.7, "5 eV": 7.3}, "colour_CIELAB": {"L*": 68, "a*": 0, "b*": 8, "C*": 8}, "sunlight_absorbed_by_an_opaque_piece_percent": 59, "daylight_through_a_10_nm_film_percent": 41, "width_of_hyperbolic_range_eV": 0.0, "absorption_of_a_small_sphere_in_water_um2_per_um3": {"400 to 700 nm": 17, "700 to 1350 nm": 7.4}, "mean_interband_ε2_from_800_to_2500_nm": 16}, "ground_state": {"method": "r²SCAN", "program": "dft", "energy_above_hull_meV_per_atom": 0, "magnetic_order": "none"}, "notes_on_the_results": {"notes": ["The free electrons' plasma energy is 2.30 eV (3.1 along b, 2.1 at 53° from c and 1.4 at 35° from a). The plasmon is given for light polarised in the direction in which the crystal conducts best. That polarisation's ε₁ first rises through zero at 0.65 eV, but with an ε₂ of 14 that is too damped to count as a plasmon. The lowest zero that is sharp, or has little loss, is the plasmon at 12.84 eV.", "Up to 8 eV, the mean ε₂ of the transitions between bands has local peaks of 20 at 1.1 eV and 9.6 at 3.5 eV. For light polarised in the direction in which the crystal conducts best, the ε₂ of the transitions between bands is already over 1 at 0.3 eV, the lowest energy that is looked at, so no onset is given. A clear window, in which it stays under 1 just above the plasmon, is looked for only where the plasmon lies under 5 eV.", "At 633 nm, depending on the polarisation, the reflectance runs from 37 to 44%, a contrast of 8 points by the unrounded values.", "The absorption of a small sphere of it in water has no strong, clear peak between 0.5 and 5 eV, but rises to 44 μm² per μm³ by 5 eV. The sphere's plasmon needs ε₁ near −3.5 and a small ε₂.", "From 5.35 eV to 6.52 eV, ε₁ is negative for one polarisation and positive for another, and that is the widest of several such stretches. But to count as hyperbolic it has to be larger in size than ε₂ in both, and no such range is 0.05 eV wide. Within that stretch it comes nearest at 5.74 eV, where ε is −1.0 + 7.1i at 19° from a and 1.2 + 8.1i along b."]}, "run_times": {"this_property": ["r²SCAN single point with independent-particle optics (10 atoms, 280 k-points, 140-point k-mesh for the optics, 141 bands, k·p interpolation between the k-points): 65 s on 4 vCPUs (AMD EPYC)."]}}